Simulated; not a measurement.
{"formula": "ThCl4", "space_group": "I4_1/a", "property": "phonon spectrum", "method": {"name": "harmonic phonons by finite displacements in r²SCAN+rVV10", "program": "The DFT code for the forces and phonopy 4.13 for the interpolation, with our own scripts for the force constants and sums", "known_error": "In our tests of r²SCAN on insulators without moments, the highest optical frequency at Γ, without any longitudinal shift, was typically 1.3% from the measured one (91 crystals) and the entropy at 298 K 1.2% (62), with nine in ten within about 6 and 4%, but one soft polar mode was 30% too low."}, "notes": ["The force constants are from frozen waves at 4 distinct wavevectors, on a superlattice that is at least 12 Å across.", "The LO–TO splitting is from Born charges and ε∞ found by perturbation theory with r²SCAN.", "The sums over the modes are given whether or not the crystal survives to each temperature, and leave out anharmonicity and thermal expansion.", "An instability between the calculated wavevectors could be missed, as could a weak one to a uniform strain.", "The Debye temperature is that of a Debye spectrum with the same mean frequency, and can lie far from the usual one, which rests on the sound waves.", "The dispersion's lines are in the reciprocal axes of the conventional cell, and run from Γ up to the wave that doubles the primitive cell. A point with * is interpolated, which is least sure for the lowest branches, and can make a real mode imaginary. At ζ = 0 the longitudinal modes have their shift for that direction.", "Wavevectors q are in the reciprocal axes of the conventional cell.", "The vibrations are calculated without spin–orbit coupling, which can shift them with such heavy atoms.", "The remaining notes are on the crystal's structure and ground state.", "The gap of a halide in r²SCAN+rVV10 is typically 25 to 35% too narrow, by our tests."], "values": {"has_imaginary_modes": false, "highest_frequency_cm-1": 299, "optical_frequencies_at_gamma_cm-1": [83, 83, 94, 94, 94, 114, 115, 117, 117, 135, 154, 162, 179, 188, 188, 204, 204, 209, 214, 214, 222, 231, 237, 250, 250, 254, 299], "frequencies_at_zone_boundary_cm-1": {"q = (1/2, 0, 1/2)": [28, 38, 60, 74, 77, 94, 94, 104, 104, 117, 121, 130, 132, 142, 179, 183, 185, 194, 196, 210, 215, 218, 222, 225, 239, 244, 252, 259, 268, 294], "q = (0, 0, 1)": [40, 40, 54, 54, 92, 92, 94, 94, 106, 106, 121, 121, 147, 147, 178, 178, 196, 196, 203, 203, 212, 212, 225, 225, 250, 250, 254, 254, 288, 288], "q = (1/2, 1/2, 0)": [44, 44, 61, 61, 88, 88, 100, 100, 110, 110, 131, 131, 137, 137, 180, 180, 191, 191, 202, 202, 216, 216, 226, 226, 241, 241, 249, 249, 281, 281]}, "dispersion_cm-1": {"(ζ, 0, 0)": {"ζ = 0": [0, 0, 0, 83, 83, 94, 94, 106, 114, 115, 117, 117, 135, 154, 162, 179, 188, 201, 204, 204, 209, 214, 222, 231, 237, 250, 250, 254, 271, 299], "ζ = 1/2*": [28, 41, 54, 71, 80, 80, 104, 105, 111, 113, 119, 129, 132, 143, 177, 183, 193, 195, 196, 204, 213, 216, 222, 230, 240, 244, 253, 259, 264, 294], "ζ = 1": [40, 40, 54, 54, 92, 92, 94, 94, 106, 106, 121, 121, 147, 147, 178, 178, 196, 196, 203, 203, 212, 212, 225, 225, 250, 250, 254, 254, 288, 288]}, "(ζ, ζ, 0)": {"ζ = 0": [0, 0, 0, 83, 83, 94, 94, 106, 114, 115, 117, 117, 135, 154, 162, 179, 188, 201, 204, 204, 209, 214, 222, 231, 237, 250, 250, 254, 271, 299], "ζ = 1/4*": [27, 32, 44, 77, 85, 86, 98, 107, 111, 112, 115, 126, 137, 147, 170, 185, 193, 196, 197, 204, 213, 216, 220, 230, 241, 245, 250, 253, 265, 298], "ζ = 1/2": [44, 44, 61, 61, 88, 88, 100, 100, 110, 110, 131, 131, 137, 137, 180, 180, 191, 191, 202, 202, 216, 216, 226, 226, 241, 241, 249, 249, 281, 281]}, "(0, 0, ζ)": {"ζ = 0": [0, 0, 0, 83, 83, 94, 94, 94, 115, 117, 117, 135, 144, 154, 162, 188, 188, 199, 204, 204, 209, 214, 214, 231, 237, 250, 250, 254, 285, 299], "ζ = 1/2*": [26, 26, 57, 68, 68, 100, 100, 105, 107, 107, 110, 130, 143, 153, 174, 181, 181, 198, 202, 209, 209, 220, 220, 225, 242, 252, 252, 254, 285, 296], "ζ = 1": [40, 40, 54, 54, 92, 92, 94, 94, 106, 106, 121, 121, 147, 147, 178, 178, 196, 196, 203, 203, 212, 212, 225, 225, 250, 250, 254, 254, 288, 288]}}, "density_of_states": {"bin_width_cm-1": 20, "percent_of_modes": [0, 4, 5, 6, 7, 12, 9, 3, 3, 12, 12, 8, 12, 3, 4]}, "mean_frequency_cm-1": 163, "mean_frequency_by_element_cm-1": {"Th": 100, "Cl": 179}, "debye_temperature_of_the_mean_frequency_K": 313, "widest_gap_cm-1": 8, "branch_groups": [{"branches": 14, "range_cm-1": [0, 154], "kinetic_energy_percent": {"Cl": 64, "Th": 36}}, {"branches": 16, "range_cm-1": [162, 299], "kinetic_energy_percent": {"Cl": 94}}], "zero_point_energy_meV_per_atom": 30.4, "vibrational_free_energy_meV_per_atom": {"50 K": 30, "100 K": 25, "200 K": 5, "298 K": -27, "600 K": -165, "1000 K": -409}, "vibrational_entropy_J_per_K_mol_atoms": {"50 K": 4.5, "100 K": 12.6, "200 K": 26.0, "298 K": 35.0, "600 K": 51.9, "1000 K": 64.6}, "isochoric_heat_capacity_J_per_K_mol_atoms": {"50 K": 7.6, "100 K": 15.9, "200 K": 21.9, "298 K": 23.5, "600 K": 24.6, "1000 K": 24.8}, "isochoric_specific_heat_at_298_K_J_per_g_K": 0.314, "mean_on_site_force_constant_N_per_m": {"Th": 197, "Cl": 76}, "rms_displacement_along_one_axis_at_298_K_Å": {"Th": 0.104, "Cl": 0.128}, "rms_displacement_along_one_axis_at_0_K_Å": {"Th": 0.033, "Cl": 0.058}, "rms_displacement_by_axis_at_298_K_Å": {"Th": {"c": 0.092, "perpendicular to c": 0.11}, "Cl": {"c": 0.122, "perpendicular to c": 0.131}}}, "measured": ["Measured: heat capacity 120.3 J/(mol K) (tetragonal, 298 K).", "Measured: heat capacity 120.3 J/(mol K), or 24.06 J/(K·mol of atoms) (tetragonal, 298 K)."], "structure": {"origin_choice": 2, "cell": {"a": 6.379, "c": 12.963}, "sites": [["Th", "4a", 0, 0.25, 0.125], ["Cl", "16f", 0.1624, 0.0266, 0.2981]], "relaxed_in": "r²SCAN+rVV10", "starting_structure": "a calculated one from the Materials Project"}, "ground_state": {"method": "r²SCAN+rVV10", "program": "dft", "energy_above_hull_meV_per_atom": 0, "magnetic_order": "none"}, "notes_on_the_results": {"notes": ["The optical frequencies at Γ are without the shift of the longitudinal modes, which takes none above the highest.", "The zone's boundary is listed only where a wave doubles the cell. The softest mode there has 69% of its kinetic energy on Th and 31% on Cl, and moves the atoms mostly perpendicular to c."]}, "run_times": {"this_property": ["r²SCAN+rVV10 single point, 9 runs (10 atoms, 4×4×4 k-mesh): 11 to 23 s each on 4 vCPUs (AMD EPYC), summing to 3.2 min.", "r²SCAN+rVV10 single point, 29 runs (20 atoms, 32 k-points): 12 to 17 s each on 16 vCPUs (AMD EPYC), summing to 6.8 min.", "r²SCAN DFPT permittivity and Born charges with their ground state (10 atoms, 32 k-points, further k-points of its own for the field's response): 12 s on 16 vCPUs (AMD EPYC).", "phonopy, phonon spectrum and thermal properties from given force constants (10 atoms): 4 s on 4 vCPUs (AMD EPYC).", "phonopy, phonon density of states from given force constants (10 atoms): 2 s on 4 vCPUs (AMD EPYC).", "phonopy, phonon dispersion from given force constants (10 atoms): 2 s on 4 vCPUs (AMD EPYC).", "Together these used 2.1 vCPU-hours."]}}